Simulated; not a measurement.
{"formula": "LaScSn6", "space_group": "P4/mmm", "property": "Mössbauer parameters", "of": {"nucleus": "119Sn"}, "method": {"name": "r²SCAN", "program": "dft", "known_error": "In our tests its isomer shifts missed 27 measured ones by 0.12 mm/s on average, and its splittings were typically a quarter off, and too large for tin(II)."}, "notes": ["The parameters are for atoms at rest. Velocities are for the γ ray of 23.87 keV. The splitting has the sign of eQVzz, for the excited level's tabulated quadrupole moment Q of −132 mb (Stone, IAEA, INDC(NDS)-0833, 2021). A site's number counts its element's sites in the structure's order.", "The isomer shift is against CaSnO₃ or SnO₂, from the density at the nucleus by a straight line that is fitted to the measured shifts of 27 sites. How well it ranks similar crystals hasn't been tested.", "Spin–orbit coupling is left out, which can move the gradients at and beside Sn. In our tests it moved some heavy elements' by next to nothing, and Bi's in Bi₂Se₃ by over half.", "The remaining notes are on the crystal's structure and ground state.", "r²SCAN puts grey tin, the reference for Sn, about 0.1 eV per atom too far below white tin, the metal (against the real difference in Mehl et al., arXiv:2010.07168). So a metal's formation energy can be about 0.1 eV too high for each Sn atom, as our fit to measured intermetallics also finds, with a wide scatter. That changes its energy above the hull only where elemental Sn is a competing phase."], "values": {"sites": {"Sn1": {"isomer_shift_mm_per_s": 2.5, "quadrupole_splitting_mm_per_s": -1.65, "Vzz_1e21_V_per_m2": 19.9, "asymmetry": 0, "Vzz_axis": "along c"}, "Sn2": {"isomer_shift_mm_per_s": 2.46, "quadrupole_splitting_mm_per_s": -0.46, "Vzz_1e21_V_per_m2": 5.55, "asymmetry": 0, "Vzz_axis": "along c"}, "Sn3": {"isomer_shift_mm_per_s": 2.49, "quadrupole_splitting_mm_per_s": -1.37, "Vzz_1e21_V_per_m2": 16.6, "asymmetry": 0.01, "Vzz_axis": "at right angles to c"}}, "mean_isomer_shift_mm_per_s": 2.49}, "structure": {"cell": {"a": 4.755, "c": 9.193}, "sites": [["La", "1a", 0, 0, 0], ["Sc", "1b", 0, 0, 0.5], ["Sn", "1c", 0.5, 0.5, 0], ["Sn", "1d", 0.5, 0.5, 0.5], ["Sn", "4i", 0, 0.5, 0.265]], "relaxed_in": "r²SCAN", "starting_structure": "a calculated one from the Alexandria database"}, "ground_state": {"method": "r²SCAN", "program": "dft", "energy_above_hull_meV_per_atom": 69, "magnetic_order": "none"}, "notes_on_the_results": {"notes": ["By Löwdin's projections, Sn1's valence shell holds 1.53 s and 2.52 p electrons, of which the p orbital along the axis of Vzz holds 0.71 electrons, and the two across it 0.91 each on average; Sn2's valence shell holds 1.55 s and 2.58 p electrons, of which the p orbital along the axis of Vzz holds 0.78 electrons, and the two across it 0.90 each on average; Sn3's valence shell holds 1.55 s and 2.57 p electrons, of which the p orbital along the axis of Vzz holds 0.71 electrons, and the two across it 0.93 each on average. These counts move charge from anions to cations, so they compare only between sites with like neighbours, and to about 0.03 electron. In our tests such counts followed large changes of a gradient, but not always those of about 10%. In a few test crystals an s electron was worth about +3.6 mm/s of shift, and a p electron −0.4."]}, "run_times": {"this_property": ["r²SCAN single point with electric field gradients (8 atoms, 1,960 k-points): 17 s on 16 vCPUs (AMD EPYC).", "r²SCAN single point with electric field gradients (8 atoms, 968 k-points): 28 s on 4 vCPUs (AMD EPYC).", "r²SCAN single point (8 atoms, 432 k-points): 23 s on 4 vCPUs (AMD EPYC).", "Together these used 7.9 vCPU-minutes."]}}